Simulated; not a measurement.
{"material": "amorphous La₄₉Zr₃₀Al₂₁ oxide", "family": "amorphous high-κ oxides", "design": {"base": "La", "second": "Al", "second_percent": 21, "third": "Zr", "third_percent": 30, "fourth": null, "fourth_percent": 0, "nitrogen": 0}, "nominal_atomic_percent": {"Al": 7.92, "La": 18.49, "O": 62.26, "Zr": 11.32}, "method": "One cell of this glass, which learned potentials quenched from the melt and DFT then relaxed. One cell's values scatter about the glass's. Springs kept the hot anions from pairing. So fast a quench leaves more disorder than a real glass has, and the composition may really crystallise or unmix. VASP then calculated the cells in r²SCAN+rVV10 at one k-point, without spin. A cell counts as relaxed if no force is over 0.15 eV/Å. A learned potential proposes how the ions follow a strain or a field, and directions in which it slides are pinned. That can leave one cell's modulus a fifth too high. The moduli are Voigt's averages, an upper bound. Neighbours are counted within 1.32 times the cation's usual distance to its three nearest anions, and their means are over the cations. The mean bond length averages each kind of bond's median. The formation energy is from the elements' crystals and molecules, whose runs had their own cutoff and k-meshes, with no correction. The electrons' responses are plain r²SCAN's. The spectrum is of independent electrons on a finer mesh, with the empty bands raised by HSE06's shift. Tauc's line is fitted where α is 30,000 to 200,000 per cm, and no gap is given where it ends well below the cells' lowest transitions. The index is at 633 nm, from ε∞ in a finite field, with that spectrum's dispersion.", "check_against_measurements": {"summary": "Against measurements on dense films and bulk glasses of oxides and oxynitrides, this method's mean error, and its root-mean-square error in a change, were: density 1% low and 5% (45 cases); Young's modulus 18% low and 21% (29 cases); index 1% high and 3% (34 cases); dielectric constant κ 3% low and 37% (76 cases); Tauc gap 13% low and 23% (31 cases, and 1 with no value). Over amorphous materials of all sorts, they were 1% high and 2% for 50 bond lengths, and 1% high and 13% for 53 coordination numbers. No formation energy or thermal conductivity was compared.", "properties": {"density": {"bar": "met", "least_change_taken_as_resolved": "12%"}, "Young's modulus": {"bar": "missed, with an error in a change of 21% (23% among films), against a bar of 11% and 64% for predicting no change", "least_change_taken_as_resolved": "26%"}, "refractive index": {"bar": "missed, with an error in a change of 4.1% among films, against a bar of 3.5% and 19% for predicting no change", "least_change_taken_as_resolved": "7%"}, "dielectric constant κ": {"bar": "missed, with an error in a change of 37% (45% among films), against a bar of 15% and 90% for predicting no change", "least_change_taken_as_resolved": "57%"}, "Tauc gap": {"bar": "missed, with an error in a change of 23%, against a bar of 9% and 39% for predicting no change", "least_change_taken_as_resolved": "26%"}, "mean bond length": {"bar": "missed, with an error in a change of 2.7% among films, against a bar of 2% and 22% for predicting no change", "least_change_taken_as_resolved": "4%"}, "mean coordination number": {"bar": "missed, with an error in a change of 13% (15% among films), against a bar of 10% and 69% for predicting no change", "least_change_taken_as_resolved": "17%"}}}, "known_limit": "In the comparison with measurements, five of nine films with much La or Zr had a calculated κ of 1.6 to 1.8 times the measured one, though two of LaLuO₃ had a third too little. So a rise in κ that comes from adding either may not be real.", "atoms_in_the_cell": {"Al": 8, "La": 18, "O": 61, "Zr": 11}, "density_g_per_cm3": 5.505, "youngs_modulus_gpa": 102.021, "mean_coordination": 6.243, "mean_bond_length_angstrom": 2.288, "formation_energy_ev_per_atom": -3.626, "bulk_modulus_gpa": 71.552, "shear_modulus_gpa": 40.409, "failures": [], "structure_from_the_learned_potential": {"cubic_cell_side_angstrom": 11.229, "positions_angstrom": {"Al": [[1.55, 3.233, 4.585], [8.92, 0.05, 6.021], [3.612, 2.403, 0.245], [3.878, 10.758, 0.587], [3.363, 6.042, 8.865], [8.443, 0.37, 2.874], [5.19, 6.453, 11.048], [6.277, 1.236, 6.785]], "La": [[10.681, 5.929, 3.214], [0.382, 11.111, 3.461], [0.941, 0.35, 10.678], [0.376, 7.397, 8.948], [6.221, 4.105, 8.787], [6.637, 9.15, 0.811], [6.839, 5.833, 2.801], [8.56, 8.577, 4.205], [2.351, 7.15, 5.95], [9.261, 1.987, 8.853], [3.835, 9.274, 8.941], [8.956, 6.094, 10.836], [0.3, 4.113, 7.338], [3.162, 2.088, 8.292], [8.72, 3.211, 4.963], [2.129, 7.979, 1.029], [0.847, 4.184, 0.107], [8.505, 9.475, 8.675]], "O": [[4.538, 0.79, 6.656], [5.446, 8.043, 10.341], [2.342, 2.657, 6.089], [2.747, 9.732, 10.917], [8.629, 5.866, 4.729], [10.978, 6.42, 6.555], [9.376, 1.668, 6.424], [4.508, 5.288, 9.93], [2.558, 7.169, 10.002], [4.766, 2.429, 10.036], [8.542, 9.962, 2.135], [2.705, 4.622, 4.436], [7.695, 8.029, 6.348], [7.318, 11.037, 6.686], [6.94, 5.935, 7.65], [2.84, 0.88, 0.813], [4.559, 8.604, 5.68], [5.162, 1.876, 1.126], [10.529, 2.178, 11.095], [6.439, 2.872, 5.895], [8.841, 7.089, 2.06], [5.309, 10.842, 10.729], [9.24, 7.199, 8.649], [6.697, 1.827, 8.427], [3.077, 3.793, 1.195], [3.013, 7.421, 3.555], [1.721, 8.732, 7.436], [4.216, 7.097, 7.725], [4.333, 6.57, 1.372], [1.445, 5.736, 1.969], [9.137, 4.257, 7.25], [7.704, 3.56, 2.705], [4.389, 4.038, 7.354], [2.417, 11.119, 8.642], [1.702, 1.754, 3.691], [9.829, 1.506, 2.664], [6.345, 8.223, 3.294], [8.617, 8.534, 10.946], [4.464, 9.613, 1.763], [0.235, 1.348, 8.334], [10.924, 4.958, 9.493], [7.55, 1.143, 1.36], [10.817, 8.328, 3.238], [1.3, 11.159, 5.718], [8.122, 0.202, 9.953], [9.937, 10.154, 6.918], [9.324, 10.819, 4.379], [7.194, 1.042, 3.939], [11.115, 7.318, 0.228], [11.007, 9.763, 9.313], [0.353, 10.075, 1.28], [4.455, 2.063, 4.21], [2.131, 2.597, 10.278], [9.974, 4.533, 1.327], [5.149, 4.227, 3.128], [3.146, 10.433, 3.909], [11.188, 3.929, 4.803], [2.032, 5.571, 7.825], [6.778, 5.919, 0.364], [7.84, 3.074, 10.64], [5.351, 5.783, 5.138]], "Zr": [[4.618, 3.823, 5.397], [8.919, 6.24, 6.859], [4.379, 8.84, 3.682], [3.347, 5.194, 2.525], [5.836, 7.143, 6.457], [6.494, 1.32, 10.656], [3.126, 0.781, 5.089], [10.038, 8.755, 1.227], [9.05, 2.697, 1.142], [6.03, 2.28, 2.837], [0.65, 10.654, 7.562]]}}, "structure_relaxed_by_dft": {"cubic_cell_side_angstrom": 11.23, "positions_angstrom": {"Al": [[1.546, 3.239, 4.564], [8.958, 0.084, 6.011], [3.626, 2.398, 0.219], [3.88, 10.655, 0.515], [3.373, 5.878, 8.839], [8.454, 0.405, 2.859], [5.146, 6.44, 11.021], [6.273, 1.214, 6.807]], "La": [[10.658, 5.928, 3.21], [0.396, 11.106, 3.462], [0.934, 0.368, 10.68], [0.411, 7.353, 8.954], [6.256, 4.032, 8.684], [6.605, 9.006, 0.839], [6.839, 5.855, 2.827], [8.556, 8.623, 4.227], [2.338, 7.089, 5.95], [9.299, 2.021, 8.881], [3.832, 9.269, 8.83], [8.933, 6.095, 10.819], [0.244, 4.085, 7.3], [3.1, 2.095, 8.288], [8.699, 3.217, 4.96], [2.148, 7.936, 1.019], [0.879, 4.279, 0.071], [8.611, 9.517, 8.72]], "O": [[4.53, 0.795, 6.676], [5.31, 8.041, 10.302], [2.371, 2.668, 6.054], [2.738, 9.649, 10.827], [8.622, 5.884, 4.731], [10.965, 6.418, 6.535], [9.432, 1.697, 6.422], [4.598, 5.219, 9.906], [2.46, 6.819, 10.109], [4.761, 2.359, 9.983], [8.505, 9.99, 2.126], [2.695, 4.631, 4.455], [7.688, 8.019, 6.346], [7.351, 11.057, 6.639], [6.939, 5.995, 7.741], [2.907, 0.826, 0.726], [4.529, 8.611, 5.741], [5.198, 1.966, 1.088], [10.556, 2.201, 11.088], [6.406, 2.902, 6.015], [8.816, 7.135, 2.081], [5.377, 10.801, 10.775], [9.285, 7.224, 8.655], [6.725, 1.747, 8.458], [3.078, 3.765, 1.215], [3.016, 7.393, 3.584], [1.724, 8.736, 7.445], [4.139, 7.057, 7.745], [4.298, 6.537, 1.354], [1.436, 5.723, 2.002], [9.065, 4.276, 7.24], [7.72, 3.628, 2.69], [4.316, 4.119, 7.384], [2.429, 11.126, 8.635], [1.728, 1.761, 3.673], [9.855, 1.526, 2.645], [6.323, 8.245, 3.311], [8.606, 8.548, 10.953], [4.364, 9.517, 1.745], [0.281, 1.367, 8.334], [10.864, 4.92, 9.457], [7.56, 1.198, 1.38], [10.8, 8.353, 3.253], [1.305, 11.187, 5.712], [8.217, 0.253, 9.978], [9.968, 10.172, 6.89], [9.343, 10.852, 4.361], [7.266, 1.157, 3.957], [11.082, 7.307, 0.24], [11.013, 9.789, 9.31], [0.35, 10.082, 1.278], [4.51, 2.051, 4.22], [2.138, 2.639, 10.293], [9.993, 4.567, 1.31], [5.149, 4.236, 3.176], [3.14, 10.438, 3.909], [11.176, 3.926, 4.774], [1.99, 5.503, 7.8], [6.768, 6.13, 0.418], [7.853, 3.13, 10.636], [5.335, 5.781, 5.194]], "Zr": [[4.592, 3.82, 5.422], [8.905, 6.266, 6.862], [4.36, 8.838, 3.715], [3.345, 5.175, 2.533], [5.811, 7.148, 6.511], [6.502, 1.308, 10.652], [3.143, 0.793, 5.076], [10.024, 8.768, 1.24], [9.083, 2.725, 1.131], [6.051, 2.329, 2.813], [0.674, 10.65, 7.55]]}}, "run_times": ["melt and quench on the learned potential PET-MAD-S 1.6 (with VASP's single points, to correct its pressure), 6 runs (98 to 101 atoms): 6,101 to 9,635 s each on 4 vCPUs (AMD EPYC).", "r²SCAN+rVV10 relaxation in VASP, 6 runs (98 to 101 atoms): 407 to 1,795 s each on 16 vCPUs (AMD EPYC, Intel Xeon).", "r²SCAN response to a field in VASP, 4 runs (98 to 101 atoms): 1,779 to 4,041 s each on 16 vCPUs (AMD EPYC, Intel Xeon).", "r²SCAN+rVV10 force constants in VASP, 4 runs (98 to 101 atoms): 794 to 1,598 s each on 16 vCPUs (AMD EPYC, Intel Xeon).", "r²SCAN+rVV10 elastic constants in VASP, 6 runs (98 to 101 atoms): 1,569 to 2,097 s each on 16 vCPUs (AMD EPYC, Intel Xeon).", "HSE06 levels in VASP, 4 runs (98 to 101 atoms): 339 to 646 s each on 16 vCPUs (AMD EPYC, Intel Xeon).", "r²SCAN optical spectrum in VASP, 4 runs (98 to 101 atoms): 1,279 to 1,705 s each on 16 vCPUs (AMD EPYC)."]}